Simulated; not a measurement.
{"fragment": "B2", "formula": "B2", "face": "δ-Ni₂Si(100)", "about": "Part of a survey of atoms and small clusters of C, B, Si and P, some with N or O, which a precursor or co-reactant might leave in the thermal atomic layer deposition of Ni2Si on itself. The slab was cut from the crystal at rev-vdW-DF2's lattice (a = 5.016, b = 3.715, c = 7.040 Å), and is 6.9 Å thick, with its lowest 44% of atoms held and Ni outermost. In rev-vdW-DF2 it had the lowest surface energy, by only 1 to 3%, of 57 endings of 9 low-index faces that aren't polar, each in its smallest cell, at chemical potentials midway between those of the film's equilibria with its two neighbouring solids. In rev-vdW-DF2's tests of this slab with Cl, CO and an adatom, a finer k-mesh than the energies' moved an energy of adsorption by up to 0.007 eV (0.5%), a wider cell (where the site was the same) by 0.009 eV (0.7%), and more held layers by 0.07 eV (5.0%), where the percentages are of those energies' mean size. The film is taken to be this form of the crystal, though it may grow in another, or be amorphous.", "method": "Plane-wave PAW DFT. rev-vdW-DF2 made the structures and vibrations, from starts that learned potentials proposed, and r²SCAN+rVV10, optB88-vdW and RPBE are single points on those structures. optB88-vdW is close kin to rev-vdW-DF2, so their agreement shows little, and RPBE has no dispersion, so it binds large fragments too weakly. A star marks what is adsorbed. Each fragment is alone in its cell on a clean face, where a film that grows is crowded and rough. Energies are electronic, with no zero-point energy unless they say so. The slab is Ni48Si24, with its lowest 32 atoms held, in a cell of 1.05 nm² by 20 Å, with a dipole correction. Its k-mesh is 2×2 shifted for structures and 3×3 for energies, which are extrapolated from a Gaussian smearing of 0.2 eV. Each energy had a search for lower electronic states. rev-vdW-DF2's also tested for a magnet, and the other methods have spin only where it found one. Free molecules and solids were relaxed in rev-vdW-DF2 too, in cells and meshes of their own, and each method has one cutoff for them and the slab. Atoms count as bonded within 1.22 times the sum of their covalent radii plus 0.1 Å, and hollows of different stacking aren't told apart. Wavenumbers are with the slab held still, so by the reduced mass the stretch of a bond to one of its atoms is too low, by up to about half where that atom is much the lighter.", "search": "The learned potential PET-MAD relaxed 40 starts, which were made by docking it at random sites. It then tried 16 changes to the lowest. Another learned potential relaxed 48 more starts. DFT relaxed 5 of the proposed structures.", "known_errors": ["Against 9 binding energies of H, O and small molecules on Ru, Rh and Ir, derived from measurements, the mean absolute error was 0.33 eV (29% of the mean size) in rev-vdW-DF2, 0.49 (43%) in r²SCAN+rVV10, 0.33 (29%) in optB88-vdW and 0.29 (25%) in RPBE. In rev-vdW-DF2, all of them were too strong. RPBE's error is mostly that of NH₃ and two alkanes, which it binds too weakly or not at all. In rev-vdW-DF2, 7 differences between them of over 0.2 eV (0.61 on average) were 25% off, and 100% had the right sign. So rev-vdW-DF2 missed our pass mark (0.2 eV and 25%, with differences under 50% off and 85% right in sign). Trends between faces are barely tested. No measured case had a halogen, a precursor or a large ligand, or was on Mo or a compound.", "No measured case had B, Si, P, a bare cluster or a C–C scission, and the error in an energy of formation grows with each atom.", "A random 75 early fragments were searched again, about three times as hard and from another seed. In rev-vdW-DF2 that found a state over 0.1 eV lower (3% of a mean formation energy) in 6 of them, by at most 0.8 eV. The larger ones among them had had about 50 to 65 starts on PET-MAD, where later ones have 112."], "formation_energy_eV": {"reaction": "2 BH3(g) → B2* + 3 H2(g)", "rev-vdW-DF2": -1.07, "r²SCAN+rVV10": -1.16, "optB88-vdW": -0.76, "RPBE": -0.65, "range": "0.51 eV, 56% of their mean size (0.40 eV without RPBE)", "signs": "agree"}, "formation_energy_per_atom_eV": {"rev-vdW-DF2": -0.54, "r²SCAN+rVV10": -0.58, "optB88-vdW": -0.38, "RPBE": -0.32}, "in_rev-vdW-DF2": {"bonded": "B to 3 Ni and 2 Si (×2)", "bonds_to_the_slab_Å": {"B1–Si(s)": [1.96, 2.3], "B1–Ni(s)": [2.03, 2.21, 2.29], "B2–Ni(s)": [1.94, 2.12, 2.24], "B2–Si(s)": [2.03, 2.4]}, "own_bonds_Å": {"B1–B2": 1.58}, "bader_charge_e": -1.2, "bader_charges_e": {"B1": -0.69, "B2": -0.51}, "work_function_eV": {"clean": 4.95, "with_it": 4.96}, "d_band_centre_of_the_bonded_atoms_when_clean_eV": -1.71, "largest_move_of_a_slab_atom_Å": 0.36, "wavenumbers_cm-1": "294 360 403 410 587 1119", "poses_and_their_eV_above_it_on_the_structures_mesh": [["B to 3 Ni and 2 Si (×2)", 0.0], ["B to 3 Ni and 3 Si; B to 3 Ni and 2 Si", 0.06], ["B to 3 Ni and 2 Si; B to 3 Ni and 3 Si", 0.06], ["B to 4 Ni and 1 Si; B to 3 Ni and 1 Si", 0.28]], "structure_Å": "B1 0.00 0.00 0.03; B2 -1.48 -0.54 0.17; Ni(s) -0.89 -0.30 -1.98; Ni(s) 0.81 1.39 -1.22; Si(s) -1.40 1.75 -0.51; Si(s) 1.61 -0.90 -0.62; Ni(s) -0.34 -2.21 -0.47; Si(s) -2.64 -2.11 -0.40; Ni(s) -3.06 0.16 -0.70"}, "run_times": ["a search for a fragment's poses with the learned potential PET-MAD (74 atoms): 181 s on 16 vCPUs (Intel Xeon).", "relaxations with a learned potential, and not DFT (74 atoms): 9 s on one shared H100.", "rev-vdW-DF2 relaxation of a slab, 6 runs (72 to 74 atoms): 23 to 193 s each on 16 vCPUs (AMD EPYC, Intel Xeon).", "rev-vdW-DF2 single point on a slab, with a search for lower electronic states, 4 runs (72 to 74 atoms): 23 to 739 s each on 16 vCPUs (AMD EPYC, Intel Xeon).", "r²SCAN+rVV10 single point on a slab, with a search for lower electronic states, 2 runs (72 to 74 atoms): 87 to 119 s each on 16 vCPUs (AMD EPYC).", "optB88-vdW single point on a slab, with a search for lower electronic states, 2 runs (72 to 74 atoms): 31 to 100 s each on 16 vCPUs (AMD EPYC, Intel Xeon).", "RPBE single point on a slab, with a search for lower electronic states, 2 runs (72 to 74 atoms): 31 to 42 s each on 16 vCPUs (AMD EPYC, Intel Xeon).", "rev-vdW-DF2 force constants of an adsorbate by finite differences in the DFT code (74 atoms): 143 s on 16 vCPUs (AMD EPYC)."]}